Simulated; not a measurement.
{"formula": "Sc6Ge2SbSe3", "space_group": "C2/m", "property": "relaxed structure and formation energy", "method": {"name": "r²SCAN", "program": "dft", "known_error": "On compounds other than oxides and halides in our tests, it missed measured formation enthalpies by 0.06 eV per atom and volumes by 1.6% on average. Its competing phases and elements may have used any of our builds. Put on one zero, their energies agreed within 0.13 meV per atom in nine of ten, but about one magnetic run in fifty ended in another state."}, "notes": ["A learned potential took the relaxation's first steps, and DFT finished it. No distortion of lower symmetry was looked for, except any that an order of spins or orbitals brings, so the crystal may be unstable against one.", "The values with spin–orbit coupling rest on a further run, with no atom moved. All the others leave it out.", "The hull is built from a list of measured and predicted phases of these elements, in the same method. Most of those were relaxed by a learned potential and then loosely by DFT, which in a few left the potential's cell as it was.", "In our tests the cohesive energies of 22 transition metals missed by 0.4 eV per atom on average, and a compound carries its elements' errors in proportion.", "The states at the Fermi level are averaged over about 0.1 eV.", "A label such as Sc1 counts that element's sites, in the structure's order.", "Our list of phases has no other structure of this formula, so none was compared."], "structure": {"cell": {"a": 17.185, "b": 3.926, "c": 7.911, "beta": 103.54}, "sites": [["Sc", "4i", 0.1711, 0, 0.5761], ["Sc", "4i", 0.1712, 0, 0.1008], ["Sc", "4i", 0.4938, 0, 0.7381], ["Ge", "4i", 0.3328, 0, 0.6649], ["Sb", "2a", 0, 0, 0], ["Se", "2c", 0, 0, 0.5], ["Se", "4i", 0.3352, 0, 0.1664]], "relaxed_in": "r²SCAN", "before_relaxation": {"source": "a calculated one from the Alexandria database", "space_group": "C2/m", "cell": {"a": 17.201, "b": 3.93, "c": 7.931, "beta": 103.53}, "sites": [["Sc", "4i", 0.1704, 0, 0.5776], ["Sc", "4i", 0.1717, 0, 0.1001], ["Sc", "4i", 0.4941, 0, 0.7373], ["Ge", "4i", 0.3325, 0, 0.6643], ["Sb", "2a", 0, 0, 0], ["Se", "2c", 0, 0, 0.5], ["Se", "4i", 0.3356, 0, 0.166]]}}, "values": {"formation_energy_eV_per_atom": -1.445, "energy_above_hull_meV_per_atom": 18, "cohesive_energy_eV_per_atom": 4.95, "band_gap_eV": 0.0, "states_at_fermi_level_per_eV_per_atom": 0.21, "unenhanced_sommerfeld_coefficient_mJ_per_K2_per_mol_of_atoms": 0.5, "density_g_per_cm3": 4.95, "volume_Å3_per_atom": 21.62, "magnetic_order": "none", "formation_energy_with_spin_orbit_eV_per_atom": -1.445, "band_gap_with_spin_orbit_eV": 0.0, "states_at_fermi_level_with_spin_orbit_per_eV_per_atom": 0.21, "dimensions_of_bonding": 3, "is_polar": false, "nearest_neighbours_Å": {"Sc–Ge": 2.69, "Sc–Se": 2.74, "Sc–Sb": 2.84}, "neighbours": {"Sc1": "3 Ge (1 at 2.70 and 2 at 2.73 Å) and 3 Se (2 at 2.85 and 1 at 2.86 Å)", "Sc2": "2 Ge at 2.71 Å, 3 Se (1 at 2.74 and 2 at 2.87 Å) and 1 Sb at 2.86 Å", "Sc3": "1 Ge at 2.69 Å, 3 Se (2 at 2.74 and 1 at 2.86 Å) and 2 Sb at 2.84 Å", "Ge": "6 Sc at 2.69 to 2.73 Å [octahedron]", "Sb": "6 Sc (4 at 2.84 and 2 at 2.86 Å) [octahedron, angles 86 to 94°]", "Se1": "6 Sc (4 at 2.74 and 2 at 2.86 Å) [SeSc₆ octahedron, angles 87 to 93°]", "Se2": "6 Sc at 2.74 to 2.87 Å [SeSc₆ octahedron, angles 86 to 93°]"}, "shortest_distances_of_other_pairs_Å": {"Sc–Sc": 3.76, "Ge–Ge": 3.91, "Sb–Sb": 3.93, "Ge–Sb": 3.95}, "lowest_mixture_of_other_formulas": [{"formula": "Sc3GeSe2", "space_group": "Immm", "share_of_atoms": 0.75, "formation_energy_eV_per_atom": -1.603, "structure_is_from": "OQMD"}, {"formula": "ScSb", "space_group": "Fm-3m", "share_of_atoms": 0.167, "formation_energy_eV_per_atom": -1.121, "structure_is_from": "the Materials Project"}, {"formula": "ScGe", "space_group": "Cmcm", "share_of_atoms": 0.083, "formation_energy_eV_per_atom": -0.895, "structure_is_from": "the Materials Project"}], "energy_above_that_mixture_meV_per_atom": 18}, "notes_on_the_results": {"notes": ["Through its 3 Se, each Sc shares edges with 3 Sc, and corners with 9 Sc (Sc–Se–Sc 86 to 180°). That count leaves out Ge and Sb.", "The formation energy is relative to hcp Sc (ferromagnetic in r²SCAN, unlike the real metal; the moments lower that metal by about 40 meV per Sc atom), diamond Ge, rhombohedral Sb and trigonal Se.", "No lower state came from starting with parallel spins."]}, "run_times": {"relaxation_and_ground_state": ["The learned potential PET-MAD, first guess at the structure, which DFT may not use (12 atoms): 11 s on 4 vCPUs (AMD EPYC).", "r²SCAN single point, 2 runs (12 atoms): 13 s (135 k-points, light settings) and 17 s (36 k-points, spin-polarised) on 4 vCPUs (AMD EPYC).", "r²SCAN single point, 3 runs (12 atoms): from 9 s (135 k-points, spin-polarised, light settings) to 13 s (405 k-points) on 16 vCPUs (AMD EPYC), summing to 32 s.", "r²SCAN relaxation (12 atoms, 160 k-points, 5 steps): 15 s on 16 vCPUs (AMD EPYC).", "r²SCAN single point with band energies (12 atoms, 200 k-points, bands at 282 k-points): 25 s on 16 vCPUs (AMD EPYC).", "r²SCAN single point with density of states (12 atoms, 80 k-points, 640-point k-mesh for the density of states): 15 s on 16 vCPUs (AMD EPYC).", "r²SCAN+SOC single point with density of states (12 atoms, 80 k-points, 640-point k-mesh for the density of states): 54 s on 16 vCPUs (AMD EPYC).", "Together these used 40 vCPU-minutes."]}}